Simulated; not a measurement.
{"formula": "Ca2NiSi", "space_group": "Amm2", "property": "Bader charges", "method": {"name": "r²SCAN, with Bader's analysis of the density", "program": "our DFT code", "known_error": "In our tests on over 100 crystals, our DFT code's and VASP's mean charges of an element differed by 0.01 e in the median, and by about 0.3 e at most, in perchlorates, where our DFT code's match a calculation with all the electrons."}, "notes": ["A Bader charge is not an oxidation state: in a salt it's usually smaller, and in an alloy it also counts how the atoms share the space.", "Our own script averages the atoms' charges, and gives any maximum of the density on a bond between two like atoms of a non-metal or metalloid to those atoms.", "Electrons between the atoms, as in an electride, count as an atom's unless the density has a maximum there."], "caution": "The crystal's structure or ground state is in some doubt; see the notes after the results.", "structure": {"cell": {"a": 4.261, "b": 4.597, "c": 9.598}, "sites": [["Ca", "2a", 0, 0, 0], ["Ca", "2b", 0.5, 0, 0.2984], ["Ni", "2a", 0, 0, 0.6811], ["Si", "2b", 0.5, 0, 0.6151]], "relaxed_in": "r²SCAN", "starting_structure": "a calculated one from the Alexandria database"}, "values": {"mean_charges_e": {"Ca": 1.33, "Ni": -1.37, "Si": -1.28}, "mean_basin_volumes_Å3": {"Ca": 16.0, "Ni": 29.0, "Si": 32.9}}, "ground_state": {"method": "r²SCAN", "program": "our DFT code", "energy_above_hull_meV_per_atom": 73, "magnetic_order": "none"}, "notes_on_the_results": {"notes": ["The remaining notes are on the crystal's structure and ground state.", "Another structure of this formula, one from Alexandria in space group R3m, lies 54 meV per atom below the crystal."]}, "run_times": {"this_property": ["Our DFT code, r²SCAN single point with Bader charges (4 atoms, 2,200 k-points): 32 s on 4 vCPUs (AMD EPYC)."]}}